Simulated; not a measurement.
{"formula": "La2Ni5Si4", "space_group": "Fmmm", "property": "plasma frequency and Fermi velocity", "method": {"name": "r²SCAN", "program": "The DFT code and BoltzTraP2 26.3.1", "known_error": "In our tests on 28 metals, its plasma frequencies missed the measured ones by 13% in the median and were mostly too high, most of all in the magnets Fe and FeSn, at 1.7 and 2.6 times the measured."}, "notes": ["BoltzTraP2 interpolated the bands from 587 irreducible k-points. The sums over the Fermi surface are at 300 K, without spin–orbit coupling. The plasma frequency is Drude's, unscreened. All electrons are taken to have one mean free path λ, which isn't calculated. Correlations that make electrons heavier are left out."], "structure": {"cell": {"a": 5.533, "b": 9.836, "c": 12.83}, "sites": [["La", "8i", 0, 0, 0.3608], ["Ni", "4a", 0, 0, 0], ["Ni", "8e", 0.25, 0.25, 0], ["Ni", "8f", 0.25, 0.25, 0.25], ["Si", "16m", 0, 0.1568, 0.1289]], "relaxed_in": "r²SCAN", "starting_structure": "a calculated one from the Alexandria database"}, "values": {"plasma_frequency_eV": 3.75, "rms_fermi_velocity_1e5_m_per_s": 3.45, "resistivity_times_mean_free_path_1e-16_ohm_m2": 12.7, "lowest_plasma_frequency_eV": 3.44, "highest_plasma_frequency_eV": 4.22, "resistivity_times_mean_free_path_along_best_axis_1e-16_ohm_m2": 9.91, "resistivity_times_mean_free_path_along_worst_axis_1e-16_ohm_m2": 15.6}, "ground_state": {"method": "r²SCAN", "program": "dft", "energy_above_hull_meV_per_atom": 85, "magnetic_order": "none"}, "notes_on_the_results": {"notes": ["The plasma frequency is 4.22 eV along a, 3.54 along b and 3.44 along c, with a root mean square of 3.75. On their own k-mesh, these sums have 0.72 states per eV and atom at the Fermi level.", "The resistivity times λ is 9.91 × 10⁻¹⁶ Ω m² along a, 14.2 along b and 15.6 along c, with a harmonic mean of 12.7."]}, "run_times": {"this_property": ["r²SCAN single point with band energies, 5 runs (11 atoms, 256 k-points): from 8 s (bands at 90 k-points) to 46 s (bands at 320 k-points) on 16 vCPUs, summing to 99 s.", "BoltzTraP2, band interpolation and Boltzmann transport, 3 runs (11 atoms, 7 bands): from 4 s (90 irreducible k-points) to 5 s (587 irreducible k-points) on 4 vCPUs (Intel Xeon), summing to 13 s.", "Together these used 27 vCPU-minutes."]}}